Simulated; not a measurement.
{"formula": "FrCuO", "space_group": "Cmcm", "property": "refractive index and optical absorption", "method": {"name": "r²SCAN+rVV10 by independent particles, moved to HSE06's gap, without excitons, local fields, phonons or spin–orbit coupling", "program": "dft", "known_error": "In our tests on 54 crystals with direct gaps over 1.2 eV, it missed the refractive index measured below the gap by 3% on average, while Abbe numbers were about a quarter too high, and absorption near the edge was often only half the measured."}, "notes": ["The onsets share the error of HSE06's gap. In our tests on 80 compounds of Cu or Ag, HSE06 missed the measured gap by 0.35 eV on average, and was usually too narrow.", "Coordinates of k are in the reciprocal axes of the conventional cell.", "The remaining notes are on the crystal's structure and ground state.", "Nearly all the compounds of Fr from which the hull is built are copies of like elements' compounds, so a missing competing phase is likelier than usual.", "r²SCAN+rVV10 puts Cu's and Ag's filled d levels too high, so such a compound's gap is typically 0.8 to 1.5 eV too narrow, and can close."], "values": {"refractive_index_at_long_wavelengths": 2.01, "electronic_permittivity": 4.05, "refractive_index_at_589_nm": 2.22, "refractive_index_at_589_nm_by_polarisation": {"along a": 1.94, "along b": 2.02, "along c": 2.71}, "birefringence_at_long_wavelengths": 0.351, "birefringence_at_589_nm": 0.777, "abbe_number": null, "onset_of_direct_absorption_at_1_per_μm_eV": 1.94, "onset_above_band_gap_eV": 0.02, "onset_of_direct_absorption_at_10_per_μm_eV": 3.53, "direct_absorption_at_589_nm_per_μm": 3.8, "efficiency_of_an_ideal_solar_cell_0.5_μm_thick_by_direct_absorption_percent": 23.3}, "structure": {"cell": {"a": 6.145, "b": 10.33, "c": 4.941}, "sites": [["Fr", "4c", 0, 0.3207, 0.25], ["Cu", "4a", 0, 0, 0], ["O", "4c", 0, 0.8715, 0.25]], "relaxed_in": "r²SCAN+rVV10", "starting_structure": "a guess, made by putting other elements into another crystal's structure, with its cell estimated from like compounds, by learned potentials and a fit to DFT's volumes"}, "ground_state": {"method": "r²SCAN+rVV10", "program": "dft", "energy_above_hull_meV_per_atom": 0, "magnetic_order": "none"}, "notes_on_the_results": {"notes": ["Every transition is moved up by 0.96 eV, which makes the least direct gap 1.94 eV, as in HSE06. The band gap in HSE06 is 1.92 eV, and without phonons nothing is absorbed between the two.", "The transition across r²SCAN+rVV10's least direct gap, at a point near k = (0, 0.22, 0), is weak: its Kane energy 2|p|²/m is 0.47 eV, as a mean over polarisations (0.00 along a, 0.00 along b and 1.4 along c). No transition at that point up to 3.0 eV higher has a mean Kane energy of 1 eV.", "Some polarisation reaches 1 per μm at 1.94 eV, and at 3.29 eV all of them do, a spread of 1.34 eV. By axis, it is first reached at 3.29 eV along a, 2.56 eV along b and 1.94 eV along c.", "Up to 9 eV, the mean ε₂, smoothed by 0.1 eV, has peaks of 1.5 at 2.5 eV, 1.3 at 3.6 eV, 4.3 at 5.7 eV and 2.9 at 7.7 eV.", "Light of 589 nm lies above the direct gap, so the index there is the real part of a complex one, which we haven't tested and which can change fast with the wavelength. The mean index doesn't rise from 656 nm to 486, where it is 2.23 and 2.11, so it has no Abbe number.", "The mean indices, the absorption, its onsets and the efficiency are from n and k averaged over the three principal polarisations, whose permittivities are the eigenvalues of the complex tensor. The electronic permittivity is the mean of those eigenvalues in the static limit, and so needn't be the mean index squared. At 589 nm the three polarisations have indices of 1.94, 2.02 and 2.71, and coefficients 4πk/λ of 0.01, 0.30 and 11 per μm. Where the polarisations differ much, a real film or powder can be far from their mean, depending on its grains' size and orientation.", "Sunlight (AM1.5G) offers 16.4 mA/cm² above the band gap of 1.92 eV, of which a film 500 nm thick on a mirror, with no reflection at its front, absorbs 15.6. With only the radiative loss of a perfect absorber with that gap, a film's efficiency would be 23.3%."]}, "run_times": {"this_property": ["HSE06 single point with band energies (6 atoms, 90 k-points, bands at 4 k-points): 9 s on 16 vCPUs (AMD EPYC).", "r²SCAN+rVV10 single point with independent-particle optics, 2 runs (6 atoms, 96 k-points): 37 s (1 k-point for the optics, 10 empty bands) and 8.6 min (29 empty bands, k·p interpolation between the k-points) on 4 vCPUs (Intel Xeon).", "Together these used 39 vCPU-minutes."]}}